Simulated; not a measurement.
{"material": "Hf0.5Zr0.5O2 with Ti on 6.25% of the cation sites, as a (001) film at -3% biaxial strain", "series": ["Hf0.5Zr0.5O2 with 2 X on cation sites, in a cell of 32 formula units, as a (001) film at -3% strain: the element X changes", "Hf0.5Zr0.5O2 with 2 Ti on cation sites, in a cell of 32 formula units, as a (001) film: the strain changes", "Fluorite oxides with 2 Ti on cation sites, in a cell of 32 formula units, as a (001) film at -3% strain: the host changes"], "method": "Plane-wave PAW DFT in our DFT code, with static nuclei, in a neutral periodic cell of 32 formula units, Hf15Zr15Ti2O64. Structures were searched with the learned potential PET-MAD, which also proposed the steps, and relaxed on r²SCAN+rVV10's forces at the k-point (¼, ¼, ¼). Values in r²SCAN, PBEsol and LDA are each relaxed again in that functional, on its own lattice, and HSE06's are single points on the r²SCAN+rVV10 structures. Energies, gaps and charges are taken on four k-points that include Γ, after a search for lower electronic states, which also tries spin in the main method, and in the others if the gap is narrow. A gap is between the last filled and the first empty level there, a defect's included. The smooth cutoff is centred at 570 eV, or 510 eV in HSE06. The film is a bulk cell with no surfaces, whose plane is held at this strain from the same composition's stress-free polar phase (positive is tensile). It can stretch and shear out of that plane. The polar phase's long axis is a, its polar and spacer layers alternate along b, and its polar axis is c. Space groups are those of the pure oxides. The starting state was tested for a plateau by relaxing its atoms further, towards 0.001 eV/Å, and then its cell if they moved, and any fall of over 0.5 meV per formula unit was kept. The reversed states and any minimum on a route weren't tested so. The cations are in one fixed quasi-random arrangement. Coordinations are Hoppe's effective ones, with their weighted bond lengths. The dopants' and vacancies' sites aren't searched again in the reversed state, so it can differ in energy. Uniform reversal is a climbing elastic band on which the rows of anions along c are held in step, as is the ions' net shift along a and b. The atoms are otherwise free. A barrier is its top over the starting state. That top wasn't tested for a second unstable direction, so a lower way may lie beside it. The polarisation is half the charge that a reversal moves along c, by Berry phases. Those phases, and the images' and the reversed state's energies, are at (¼, ¼, ¼). The steepest slope is the field along c at which the band's own path would run downhill throughout. Nothing is relaxed in a field, so it only estimates the intrinsic coercive field. Real films switch by nuclei and moving walls, at lower fields. The free path holds no atoms, and its barrier depends on the cell's size. It was searched with PET-MAD, on which its way between the saddles rests. The other methods have only the saddle that is highest in the main one.", "known_errors": ["The checks against measurements give mean differences, for r²SCAN+rVV10 unless another method is named. Our marks were set beforehand. A value's is in brackets, and changes between compositions or stresses have to be within 50% of their size, with 80% going the right way.", "The polarisation by the tetragonal route, against spontaneous ones inferred from Y-doped HfO2 films: 12% off on 3 values (mark 20%). This met our marks.", "That polarisation, against √3 times the remanent one of (111) HfO2 films with Ce, Y or Zr: 2.1 times as large on 5 values (mark 20%); the changes are 46% off; 2 of 2 go the right way. This missed our marks. A remanent value counts only the part of a film that is polar and switches.", "The steepest slope of a uniform reversal's energy against its polarisation, on the route where it's least, against the coercive fields along c of (111) HfO2 films with Ce, Y or Zr: 7.7 times as large on 5 values (mark 50%). This missed our marks. Films switch by nuclei and moving walls.", "Barriers have no measured values. Other dopants weren't checked, nor the effects of vacancies or strain.", "VASP's r²SCAN+rVV10 differs by 4% on 22 barriers (of 74 meV per formula unit on average).", "In undoped crystals, on 24 barriers (of 106 meV per formula unit on average), the differences from the RPA are 5% for r²SCAN+rVV10, 7% for r²SCAN, 5% for PBEsol, 9% for LDA and 12% for HSE06.", "The free path is searched twice, the second time harder, and the lower sound one is kept. ", "Our DFT code warns that the Berry phases' mesh is coarse, but 2×2×4 k-points changed 15 polarisations by 0.3% at most.", "Another quasi-random arrangement of the dopants changed 48 uniform barriers by 11% on average, and 37 meV per formula unit at most."], "doubts": ["Some of these results are doubtful; see the notes after them."], "starting_state": {"r²SCAN+rVV10": {"a_b_c_A": [5.086, 4.868, 5.151], "angles_deg": [90.2, 90.0, 90.0], "volume_per_cation_site_A3": 31.88, "by_element": {"Ti": {"coordination": 6.3, "bond_A": 2.013, "bader_charge_e": 2.35}, "Hf": {"coordination": 6.8, "bond_A": 2.107, "bader_charge_e": 2.72}, "Zr": {"coordination": 6.7, "bond_A": 2.118, "bader_charge_e": 2.68}, "O": {"coordination": 3.4, "bond_A": 2.102, "bader_charge_e": -1.34}}, "mean_anion_shifts_from_fluorite_A": {"tetragonal_along_a": 0.34, "polar_along_c": 0.314, "antipolar_along_c": 0.315}, "mean_stress_in_the_plane_GPa": -15.4}, "gap_eV": {"r²SCAN+rVV10": 3.45, "HSE06": 4.74}}, "uniform_reversal": {"by the tetragonal structure": {"motion": "The threefold oxygens go back through their fluorite sites, and the same layers end polar.", "barrier_meV_per_formula_unit": {"r²SCAN+rVV10": 75.7, "r²SCAN": 74.8, "PBEsol": 68.7, "LDA": 63.6, "HSE06": 68.5}, "polarisation_uC_per_cm2": {"r²SCAN+rVV10": 65.3, "r²SCAN": 63.5, "PBEsol": 65.4, "LDA": 66.5}, "steepest_slope_as_a_field_there_and_back_MV_per_cm": {"r²SCAN+rVV10": [17.0, 17.0], "r²SCAN": [16.4, 16.3], "PBEsol": [16.5, 16.4], "LDA": [15.8, 15.7]}, "reversed_state's_energy_meV_per_formula_unit": {"r²SCAN+rVV10": 2.9, "r²SCAN": 2.9, "PBEsol": 2.5, "LDA": 2.7}, "r²SCAN+rVV10": {"band": "It began as a straight one by the undistorted tetragonal structure, since a band by way of the relaxed tetragonal minimum was higher.", "anions'_mean_travel_against_the_cations_A": 0.628, "effective_charge_of_an_anion_over_that_travel_e": -2.07, "images": {"charge_switched_uC_per_cm2": [0.0, 7.9, 15.6, 24.4, 35.4, 46.8, 66.2, 84.7, 95.6, 106.6, 115.1, 122.8, 130.7], "energy_meV_per_formula_unit": [0.0, 10.1, 34.1, 60.5, 72.7, 65.3, 56.2, 68.3, 75.8, 62.9, 37.0, 13.0, 2.9], "largest_force_left_eV_per_A": 0.03}}, "top": {"r²SCAN+rVV10": {"a_b_c_A": [5.086, 4.868, 5.147], "volume_per_cation_site_A3": 31.86, "by_element": {"Ti": {"coordination": 5.8, "bond_A": 1.987, "bader_charge_e": 2.36}, "Hf": {"coordination": 6.6, "bond_A": 2.105, "bader_charge_e": 2.73}, "Zr": {"coordination": 6.6, "bond_A": 2.117, "bader_charge_e": 2.69}, "O": {"coordination": 3.3, "bond_A": 2.101, "bader_charge_e": -1.34}}, "mean_anion_shifts_from_fluorite_A": {"tetragonal_along_a": 0.274, "polar_along_c": -0.133, "antipolar_along_c": -0.09}, "mean_stress_in_the_plane_GPa": -16.6}, "gap_eV": {"r²SCAN+rVV10": 3.46, "HSE06": 4.76}}}, "with the layers changing roles": {"motion": "The spacer layers turn polar as the polar ones turn into spacers. Halfway is the Pbcn structure, or the tetragonal one where the antipolar shift vanishes.", "barrier_meV_per_formula_unit": {"r²SCAN+rVV10": 73.2, "r²SCAN": 72.1, "PBEsol": 66.7, "LDA": 61.5, "HSE06": 66.2}, "polarisation_uC_per_cm2": {"r²SCAN+rVV10": 65.3, "r²SCAN": 63.4, "PBEsol": 65.4, "LDA": 66.5}, "steepest_slope_as_a_field_there_and_back_MV_per_cm": {"r²SCAN+rVV10": [16.9, 17.2], "r²SCAN": [16.4, 16.6], "PBEsol": [16.4, 16.6], "LDA": [15.7, 15.9]}, "reversed_state's_energy_meV_per_formula_unit": {"r²SCAN+rVV10": 0.2, "r²SCAN": 0.2, "PBEsol": 0.1, "LDA": 0.1}, "antipolar_shift_near_halfway_A": {"r²SCAN+rVV10": 0.01, "r²SCAN": 0.01, "PBEsol": 0.0, "LDA": 0.01}, "r²SCAN+rVV10": {"anions'_mean_travel_against_the_cations_A": 0.628, "effective_charge_of_an_anion_over_that_travel_e": -2.07, "images": {"charge_switched_uC_per_cm2": [0.0, 8.7, 15.9, 24.7, 35.2, 50.0, 67.0, 82.0, 95.3, 106.3, 114.3, 121.2, 130.6], "energy_meV_per_formula_unit": [0.0, 12.0, 34.8, 60.9, 72.1, 61.8, 55.1, 63.5, 73.2, 60.9, 37.0, 14.0, 0.2], "largest_force_left_eV_per_A": 0.03}}, "top": {"r²SCAN+rVV10": {"a_b_c_A": [5.086, 4.868, 5.147], "angles_deg": [90.2, 89.9, 90.0], "volume_per_cation_site_A3": 31.86, "by_element": {"Ti": {"coordination": 5.9, "bond_A": 1.987, "bader_charge_e": 2.36}, "Hf": {"coordination": 6.5, "bond_A": 2.103, "bader_charge_e": 2.73}, "Zr": {"coordination": 6.6, "bond_A": 2.119, "bader_charge_e": 2.69}, "O": {"coordination": 3.3, "bond_A": 2.101, "bader_charge_e": -1.34}}, "mean_anion_shifts_from_fluorite_A": {"tetragonal_along_a": 0.274, "polar_along_c": -0.132, "antipolar_along_c": 0.093}, "mean_stress_in_the_plane_GPa": -16.6}, "gap_eV": {"r²SCAN+rVV10": 3.44, "HSE06": 4.73}}}, "across the cation planes": {"motion": "The threefold oxygens go on through a plane of cations, by the Pbcm structure. That moves charge the opposite way to the other two routes.", "barrier_meV_per_formula_unit": {"r²SCAN+rVV10": 95.9, "r²SCAN": 106.3, "PBEsol": 96.1, "LDA": 95.1, "HSE06": 115.3}, "polarisation_uC_per_cm2": {"r²SCAN+rVV10": 64.2, "r²SCAN": 65.2, "PBEsol": 64.5, "LDA": 65.6}, "steepest_slope_as_a_field_there_and_back_MV_per_cm": {"r²SCAN+rVV10": [15.4, 15.4], "r²SCAN": [16.1, 15.8], "PBEsol": [16.0, 15.8], "LDA": [20.3, 17.2]}, "reversed_state's_energy_meV_per_formula_unit": {"r²SCAN+rVV10": 0.6, "r²SCAN": 0.6, "PBEsol": 0.4, "LDA": 0.3}, "r²SCAN+rVV10": {"anions'_mean_travel_against_the_cations_A": 0.661, "effective_charge_of_an_anion_over_that_travel_e": -1.93, "images": {"charge_switched_uC_per_cm2": [0.0, 6.5, 13.9, 21.7, 29.9, 38.2, 47.7, 54.1, 67.6, 74.5, 79.5, 90.7, 99.0, 107.0, 114.6, 121.9, 128.4], "energy_meV_per_formula_unit": [0.0, 5.7, 22.1, 45.3, 69.4, 87.2, 94.3, 91.1, 74.9, 93.2, 95.4, 86.3, 68.2, 45.0, 22.5, 6.2, 0.6], "largest_force_left_eV_per_A": 0.08}}, "top": {"r²SCAN+rVV10": {"a_b_c_A": [5.086, 4.868, 5.143], "volume_per_cation_site_A3": 31.83, "by_element": {"Ti": {"coordination": 5.7, "bond_A": 1.977, "bader_charge_e": 2.33}, "Hf": {"coordination": 6.3, "bond_A": 2.102, "bader_charge_e": 2.71}, "Zr": {"coordination": 6.3, "bond_A": 2.115, "bader_charge_e": 2.67}, "O": {"coordination": 3.1, "bond_A": 2.088, "bader_charge_e": -1.33}}, "mean_anion_shifts_from_fluorite_A": {"tetragonal_along_a": 0.383, "polar_along_c": 0.718, "antipolar_along_c": 0.709}, "mean_stress_in_the_plane_GPa": -9.6}, "gap_eV": {"r²SCAN+rVV10": 3.49, "HSE06": 4.78}}}}, "easiest_uniform_route": {"r²SCAN+rVV10": "with the layers changing roles", "r²SCAN": "with the layers changing roles", "PBEsol": "with the layers changing roles or by the tetragonal structure (within 2 meV)", "LDA": "with the layers changing roles", "HSE06": "with the layers changing roles"}, "lowest_free_path_found": {"search": "PET-MAD relaxed 14 paths, towards 3 reversed states. The one that was kept, by its r²SCAN+rVV10 top, began as the route across the cation planes, taken by single rows of oxygen. It has 4 high summits in PET-MAD, of which r²SCAN+rVV10 refined 1.", "barrier_meV_per_formula_unit": {"r²SCAN+rVV10": 26.6, "r²SCAN": 27.3, "PBEsol": 25.8, "LDA": 27.7, "HSE06": 29.6}, "PET-MAD": {"deepest_well_on_the_way_under_both_polar_states_meV_per_formula_unit": 54}, "r²SCAN+rVV10": {"barrier_eV_per_cell": 0.85, "barrier_over_the_lowest_uniform_one": 0.36, "rows_of_oxygen_at_the_top": {"under a fifth of the way": 0, "on their way": 1, "over four fifths of the way": 7}}, "top": {"r²SCAN+rVV10": {"a_b_c_A": [5.086, 4.868, 5.16], "angles_deg": [91.0, 89.9, 90.0], "volume_per_cation_site_A3": 31.93, "by_element": {"Ti": {"coordination": 6.2, "bond_A": 2.011, "bader_charge_e": 2.35}, "Hf": {"coordination": 6.6, "bond_A": 2.1, "bader_charge_e": 2.71}, "Zr": {"coordination": 6.7, "bond_A": 2.117, "bader_charge_e": 2.68}, "O": {"coordination": 3.3, "bond_A": 2.097, "bader_charge_e": -1.34}}, "mean_anion_shifts_from_fluorite_A": {"tetragonal_along_a": 0.309, "polar_along_c": 0.915, "antipolar_along_c": 0.911}, "mean_stress_in_the_plane_GPa": -14.4}, "gap_eV": {"r²SCAN+rVV10": 3.47, "HSE06": 4.77}}}, "changes": {"from": "Hf0.5Zr0.5O2 with Ti on 6.25% of the cation sites, as a (001) film at 0% biaxial strain", "the barrier to uniform reversal by the tetragonal structure, in meV per formula unit": {"r²SCAN+rVV10": 15.0, "r²SCAN": 18.7, "PBEsol": 10.2, "LDA": 3.2, "HSE06": 13.3, "methods_agree_on_the_sign": "yes"}, "the barrier to uniform reversal with the layers changing roles, in meV per formula unit": {"r²SCAN+rVV10": 15.8, "PBEsol": 11.1, "LDA": 3.1, "HSE06": 13.9, "methods_agree_on_the_sign": "yes among these, but there is no value in r²SCAN", "note": "The other case's record lists a doubt on this."}, "the barrier to uniform reversal across the cation planes, in meV per formula unit": {"r²SCAN+rVV10": -42.1, "r²SCAN": -46.1, "PBEsol": -44.5, "LDA": -41.0, "HSE06": -53.7, "methods_agree_on_the_sign": "yes"}, "the barrier on the lowest free path found, in meV per formula unit": {"r²SCAN+rVV10": -6.9, "r²SCAN": -7.9, "PBEsol": -4.3, "LDA": -4.2, "HSE06": -7.9, "methods_agree_on_the_sign": "yes"}, "the polarisation that reverses by the tetragonal structure, in μC/cm²": {"r²SCAN+rVV10": 11.8, "r²SCAN": 13.0, "PBEsol": 11.1, "LDA": 9.2, "methods_agree_on_the_sign": "yes"}, "the polarisation that reverses across the cation planes, in μC/cm²": {"r²SCAN+rVV10": -4.2, "r²SCAN": -5.5, "PBEsol": -3.4, "LDA": -1.4, "methods_agree_on_the_sign": "yes"}}, "r²SCAN+rVV10_structure_at_the_top_with_the_layers_changing_roles": {"cell_A": [[10.171, 0.0, 0.0], [0.0, 9.736, 0.0], [0.019, -0.033, 10.294]], "fractional_positions": {"Ti": "0.0125 0.9959 0.0324; 0.2376 0.4971 0.2862", "Hf": "0.0062 0.9969 0.5290; 0.9917 0.2526 0.7810; 0.0062 0.4960 0.5291; 0.9942 0.7517 0.2774; 0.2565 0.2530 0.5282; 0.2562 0.7523 0.5275; 0.4920 0.2579 0.2807; 0.4922 0.2544 0.7787; 0.5068 0.4991 0.0283; 0.5071 0.4945 0.5292; 0.4933 0.7511 0.2767; 0.7423 0.0005 0.7776; 0.7547 0.2531 0.0259; 0.7580 0.2526 0.5284; 0.7578 0.7576 0.0298", "Zr": "0.9952 0.2500 0.2751; 0.0096 0.4958 0.0304; 0.9923 0.7596 0.7834; 0.2425 0.9963 0.2782; 0.2423 0.9975 0.7793; 0.2575 0.2589 0.0332; 0.2432 0.4975 0.7768; 0.2559 0.7511 0.0289; 0.5058 0.9972 0.0289; 0.5045 0.9989 0.5254; 0.4946 0.7533 0.7766; 0.7448 0.9953 0.2777; 0.7450 0.4962 0.2766; 0.7449 0.4997 0.7780; 0.7566 0.7541 0.5288", "O": "0.1581 0.1092 0.1297; 0.0939 0.1127 0.3843; 0.1573 0.1102 0.6315; 0.0800 0.1057 0.8877; 0.1080 0.3659 0.1518; 0.1485 0.3679 0.3967; 0.1059 0.3627 0.6487; 0.1426 0.3641 0.8993; 0.1651 0.6101 0.1440; 0.0889 0.6048 0.3780; 0.1579 0.6083 0.6282; 0.0937 0.6150 0.8869; 0.1022 0.8688 0.1467; 0.1421 0.8626 0.3989; 0.1066 0.8633 0.6485; 0.1432 0.8673 0.9023; 0.4097 0.1460 0.1327; 0.3451 0.1337 0.3859; 0.4067 0.1391 0.6339; 0.3369 0.1419 0.8825; 0.3518 0.3979 0.1575; 0.3917 0.3835 0.4021; 0.3572 0.3837 0.6489; 0.3936 0.3851 0.9011; 0.4162 0.6487 0.1251; 0.3332 0.6303 0.3755; 0.4055 0.6368 0.6322; 0.3424 0.6369 0.8841; 0.3560 0.8886 0.1490; 0.3918 0.8764 0.4002; 0.3550 0.8839 0.6479; 0.3936 0.8851 0.8982; 0.6617 0.1104 0.1303; 0.5927 0.1141 0.3807; 0.6572 0.1134 0.6319; 0.5874 0.1117 0.8815; 0.6045 0.3654 0.1494; 0.6439 0.3662 0.4010; 0.6071 0.3662 0.6505; 0.6428 0.3671 0.9003; 0.6616 0.6108 0.1306; 0.5882 0.6107 0.3824; 0.6553 0.6137 0.6330; 0.5918 0.6123 0.8824; 0.6072 0.8650 0.1507; 0.6427 0.8657 0.3991; 0.6064 0.8689 0.6496; 0.6457 0.8676 0.9005; 0.9145 0.1288 0.1240; 0.8445 0.1352 0.3859; 0.9080 0.1371 0.6350; 0.8316 0.1522 0.8729; 0.8573 0.3768 0.1498; 0.8957 0.3820 0.3987; 0.8571 0.3840 0.6482; 0.8941 0.3916 0.8990; 0.9085 0.6351 0.1336; 0.8415 0.6381 0.3826; 0.9081 0.6377 0.6349; 0.8405 0.6483 0.8809; 0.8595 0.8816 0.1510; 0.8948 0.8829 0.3998; 0.8570 0.8854 0.6515; 0.8974 0.8993 0.9068"}}, "notes_on_the_results": {"doubts": ["In PET-MAD the free path passes through a structure 54 meV per formula unit below both polar states. The barrier that is given counts from the start, and the climb out of that structure is larger."]}, "run_times": ["tighter r²SCAN+rVV10 relaxations of the phases in our DFT code, 7 runs (96 atoms): 73 to 172 s each on 8 vCPUs (AMD EPYC 9755, Intel Xeon).", "one route's r²SCAN+rVV10 relaxations and elastic bands in our DFT code, with starts and steps from PET-MAD, 4 runs (96 atoms): 817 to 3,155 s each on 8 vCPUs (AMD EPYC, Intel Xeon).", "a search for paths with PET-MAD, and its r²SCAN+rVV10 saddles in our DFT code, 2 runs (96 atoms): 1,385 to 1,632 s each on 16 vCPUs (Intel Xeon).", "r²SCAN+rVV10 single points in our DFT code, with a search for lower electronic states and Bader charges (96 atoms): 2,668 s on 8 vCPUs (AMD EPYC 9755).", "the phases, bands and saddle relaxed again in r²SCAN, in our DFT code, with steps from PET-MAD (96 atoms): 4,287 s on 8 vCPUs (Intel Xeon).", "tighter r²SCAN relaxations of the phases in our DFT code (96 atoms): 446 s on 8 vCPUs (Intel Xeon).", "r²SCAN single points in our DFT code, with a search for lower electronic states (96 atoms): 4,417 s on 8 vCPUs (Intel Xeon).", "the phases, bands and saddle relaxed again in PBEsol, in our DFT code, with steps from PET-MAD (96 atoms): 1,979 s on 8 vCPUs (Intel Xeon).", "tighter PBEsol relaxations of the phases in our DFT code (96 atoms): 838 s on 8 vCPUs (Intel Xeon).", "PBEsol single points in our DFT code, with a search for lower electronic states (96 atoms): 321 s on 8 vCPUs (Intel Xeon).", "the phases, bands and saddle relaxed again in LDA, in our DFT code, with steps from PET-MAD (96 atoms): 2,441 s on 8 vCPUs (Intel Xeon).", "tighter LDA relaxations of the phases in our DFT code (96 atoms): 306 s on 8 vCPUs (Intel Xeon).", "LDA single points in our DFT code, with a search for lower electronic states (96 atoms): 325 s on 8 vCPUs (Intel Xeon).", "HSE06 single points in our DFT code, with a search for lower electronic states (96 atoms): 3,570 s on 16 vCPUs (Intel Xeon).", "r²SCAN+rVV10 single points in our DFT code, with a search for lower electronic states and Berry phases (96 atoms): 2,722 s on 8 vCPUs (Intel Xeon).", "r²SCAN single points in our DFT code, with a search for lower electronic states and Berry phases (96 atoms): 3,052 s on 8 vCPUs (Intel Xeon).", "PBEsol single points in our DFT code, with a search for lower electronic states and Berry phases (96 atoms): 1,416 s on 8 vCPUs (Intel Xeon).", "LDA single points in our DFT code, with a search for lower electronic states and Berry phases (96 atoms): 677 s on 8 vCPUs (Intel Xeon)."]}